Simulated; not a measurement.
{"formula": "La2Rh4P3", "space_group": "I-4m2", "property": "plasma frequency and Fermi velocity", "method": {"name": "r²SCAN", "program": "The DFT code and BoltzTraP2 26.3.1", "known_error": "In our tests on 28 metals, its plasma frequencies missed the measured ones by 13% in the median and were mostly too high, most of all in the magnets Fe and FeSn, at 1.7 and 2.6 times the measured."}, "notes": ["BoltzTraP2 interpolated the bands from 157 irreducible k-points. The sums over the Fermi surface are at 300 K, without spin–orbit coupling. The plasma frequency is Drude's, unscreened. All electrons are taken to have one mean free path λ, which isn't calculated. Correlations that make electrons heavier are left out."], "structure": {"cell": {"a": 4.108, "c": 19.118}, "sites": [["La", "4e", 0, 0, 0.1282], ["Rh", "4e", 0, 0, 0.3038], ["Rh", "4f", 0, 0.5, 0.5007], ["P", "2c", 0, 0.5, 0.25], ["P", "4e", 0, 0, 0.4262]], "relaxed_in": "r²SCAN", "starting_structure": "a calculated one, made by putting other elements into a structure from the Materials Project or the Crystallography Open Database and relaxing it with the learned potential PET-OMat"}, "values": {"plasma_frequency_eV": 2.11, "rms_fermi_velocity_1e5_m_per_s": 3.38, "resistivity_times_mean_free_path_1e-16_ohm_m2": 38.2, "lowest_plasma_frequency_eV": 1.18, "highest_plasma_frequency_eV": 2.45, "resistivity_times_mean_free_path_along_best_axis_1e-16_ohm_m2": 28.8, "resistivity_times_mean_free_path_along_worst_axis_1e-16_ohm_m2": 110}, "ground_state": {"method": "r²SCAN", "program": "dft", "energy_above_hull_meV_per_atom": 9, "magnetic_order": "none"}, "notes_on_the_results": {"notes": ["The plasma frequency is 2.45 eV in the ab plane and 1.18 along c, with a root mean square of 2.11. On their own k-mesh, these sums have 0.27 states per eV and atom at the Fermi level.", "The resistivity times λ is 28.8 × 10⁻¹⁶ Ω m² in the ab plane and 110 along c, with a harmonic mean of 38.2."]}, "run_times": {"this_property": ["r²SCAN single point with band energies (9 atoms, 256 k-points, bands at 60 k-points): 17 s on 4 vCPUs (AMD EPYC).", "r²SCAN single point with band energies, 2 runs (9 atoms, 256 k-points): 14 s (bands at 157 k-points) and 20 s (bands at 320 k-points) on 16 vCPUs (AMD EPYC).", "BoltzTraP2, band interpolation and Boltzmann transport, 2 runs (9 atoms): 2 s (4 bands, 60 irreducible k-points) and 3 s (5 bands, 157 irreducible k-points) on 4 vCPUs (AMD EPYC).", "Together these used 11 vCPU-minutes."]}}